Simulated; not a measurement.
{"formula": "LaY5Mg6", "space_group": "Cmmm", "property": "electric field gradients and quadrupole couplings", "method": {"name": "r²SCAN", "program": "dft", "known_error": "In our tests on 74 crystals, none a known magnet or with a U, 83 quadrupole couplings lay typically 10% from the measured ones, but small ones can be far off, and in four salts with nearly degenerate d orbitals Fe's Mössbauer splittings were mostly 1.6 to 3 times too large."}, "notes": ["The gradients are for atoms at rest. Vzz is the tensor's principal value of largest size. A coupling is the size of eQVzz/h, for the isotope's tabulated quadrupole moment Q (Stone, IAEA, INDC(NDS)-0833, 2021). A site's number counts its element's sites in the structure's order.", "The gradients are those of the magnetic state, whose order, uneven filling of the orbitals or slight distortion can give a site a gradient or an asymmetry that the structure's symmetry forbids. Where it makes a site's atoms differ, the largest is given. An NQR line leaves out the hyperfine field of that order, which would split it."], "caution": "Some of these results are doubtful; see the notes after them.", "values": {"sites": {"La": {"Vzz_1e21_V_per_m2": -0.26, "asymmetry": 0.38, "Vzz_axis": "along b", "isotope": "139La", "quadrupole_coupling_size_MHz": 1.31, "highest_NQR_line_MHz": 0.277}, "Y1": {"Vzz_1e21_V_per_m2": 0.91, "asymmetry": 0.79}, "Y2": {"Vzz_1e21_V_per_m2": -0.6, "asymmetry": 0.21}, "Y3": {"Vzz_1e21_V_per_m2": null}, "Mg1": {"Vzz_1e21_V_per_m2": 0.37, "asymmetry": 0.48, "isotope": "25Mg", "quadrupole_coupling_size_MHz": 1.76, "highest_NQR_line_MHz": 0.506}, "Mg2": {"Vzz_1e21_V_per_m2": 0.31, "asymmetry": 0.03, "isotope": "25Mg", "quadrupole_coupling_size_MHz": 1.49, "highest_NQR_line_MHz": 0.448}}}, "structure": {"cell": {"a": 5.427, "b": 16.284, "c": 7.693}, "sites": [["La", "2a", 0, 0, 0], ["Y", "2d", 0, 0, 0.5], ["Y", "4i", 0, 0.3318, 0], ["Y", "4j", 0, 0.3364, 0.5], ["Mg", "4l", 0, 0.5, 0.255], ["Mg", "8n", 0, 0.1694, 0.2559]], "relaxed_in": "r²SCAN", "starting_structure": "a calculated one from the Alexandria database"}, "ground_state": {"method": "r²SCAN", "program": "dft", "energy_above_hull_meV_per_atom": 6, "magnetic_order": "ferrimagnetic", "kind_of_order_is_decided_in_this_method": false}, "notes_on_the_results": {"notes": ["In 10²¹ V/m², Vzz comes out as +0.35 (asymmetry 0.41) at Y3. That isn't given as a value, since it changes much with the k-points.", "At Y1, Y2, Mg1 and Mg2, a coarser mesh of k-points may change the gradient by up to a quarter, or by 0.04 × 10²¹ V/m² where it is small.", "The remaining notes are on the crystal's structure and ground state.", "The magnetic order is undecided, since the lowest states are too close to rank with confidence. DFT often gives a metal weak moments that the real one lacks, so this one's may not be real."]}, "run_times": {"this_property": ["r²SCAN single point with electric field gradients, 2 runs (12 atoms, spin-polarised): 54 s (270 k-points) and 82 s (540 k-points) on 16 vCPUs (AMD EPYC)."]}}